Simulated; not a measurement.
{"formula": "NdTbCu2O2Se2", "space_group": "P4mm", "property": "effective masses", "method": {"name": "r²SCAN without spin–orbit coupling or phonons, as the bare bands' conductivity masses, averaged over each edge's carriers at 300 K", "program": "Our DFT code and BoltzTraP2 26.3.1", "known_error": "We have no test with 4f electrons in the core, and in our tests against HSE06 with spin–orbit coupling, r²SCAN's mean masses were 8% off for the electrons of 12 semiconductors and 13% off for the holes of nine, which were mostly too light."}, "notes": ["A carrier's mass is the harmonic mean over directions.", "The distance to the next band is the least at one k-point, among the states within 0.1 eV of the edge.", "Real 4f levels, which are left out, can lie within the gap, and then take the place of a band edge.", "The remaining notes are on the crystal's structure and ground state.", "Nd and Tb are calculated as trivalent, with their 4f electrons held in the core, so those moments and levels are left out. Their PAW files are pslibrary's, regenerated with an added f projector that was set by agreement with VASP.", "r²SCAN binds monovalent Cu in oxides too weakly against divalent Cu and the metal, by about 0.1 eV for each Cu atom in our test against measurement. So it makes Cu₂O unstable against CuO and Cu, though the real one is stable. Tb's filled 4f level can really lie above the anions' bands, and narrow the gap greatly.", "r²SCAN puts Cu's and Ag's filled d levels too high, so such a compound's gap is typically 0.6 to 1.1 eV too narrow, and can close."], "structure": {"cell": {"a": 3.939, "c": 8.757}, "sites": [["Nd", "1a", 0, 0, 0], ["Tb", "1b", 0.5, 0.5, 0.2669], ["Cu", "2c", 0.5, 0, 0.6331], ["O", "2c", 0.5, 0, 0.1427], ["Se", "1a", 0, 0, 0.4589], ["Se", "1b", 0.5, 0.5, 0.8115]], "relaxed_in": "r²SCAN", "starting_structure": "a calculated one from the Open Quantum Materials Database"}, "values": {"electron_mass_mₑ": 0.3, "electron_masses_by_direction_mₑ": {"in the ab plane": 0.26, "along c": 0.42}, "electron_density_of_states_mass_mₑ": 0.29, "effective_density_of_conduction_states_at_300_K_per_cm3": 3.9e+18, "conduction_bottom_at": "Γ", "distance_to_the_next_conduction_band_eV": 0.51, "hole_mass_mₑ": 0.9, "hole_masses_by_direction_mₑ": {"in the ab plane": 0.66, "along c": 3.3}, "hole_density_of_states_mass_mₑ": 2.3, "effective_density_of_valence_states_at_300_K_per_cm3": 9e+19, "valence_top_at": "Γ", "distance_to_the_next_valence_band_eV": 0.0}, "ground_state": {"method": "r²SCAN", "program": "our DFT code", "energy_above_hull_meV_per_atom": 7, "magnetic_order_without_4f_moments": "none"}, "notes_on_the_results": {"notes": ["Two bands meet at the valence top, to within 5 meV."]}, "run_times": {"this_property": ["Our DFT code, r²SCAN single point with band energies, 4 runs (8 atoms, 64 k-points): from 14 s (bands at 1 k-point) to 45 s (bands at 135 k-points) on 4 vCPUs (Intel Xeon), summing to 1.9 min.", "Our DFT code, r²SCAN single point with band energies, 3 runs (8 atoms, 64 k-points): from 10 s (bands at 247 k-points) to 24 s (bands at 320 k-points) on 16 vCPUs (Intel Xeon), summing to 48 s.", "BoltzTraP2, band interpolation and Boltzmann transport (8 atoms, 3 bands, 610 irreducible k-points): 18 s on 4 vCPUs (AMD EPYC).", "Together these used 21 vCPU-minutes."]}}